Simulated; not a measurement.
{"formula": "CaClF", "space_group": "P4/nmm", "property": "surface energy and band edges", "of": {"face": "(1 0 3)", "termination": "CaCl, with F at 0.14 Å beneath it as cut"}, "method": {"name": "r²SCAN on a slab, with HSE06 for the band edges that are marked so", "program": "dft", "known_error": "In our tests on ten faces, ionisation energies were on average 0.4 eV off in HSE06 and 0.8 in r²SCAN, and up to 1.1 and 1.7 too low (MgO), and seven faces' affinities 0.3 and 0.4 eV off on average, and up to 0.9 and 1.2; the surface energy is untested."}, "notes": ["The band edges are the crystal's own, and leave out the face's states in the gap.", "The cut breaks 15.3 Ca–Cl (2.95 to 3.11 Å) and 3.8 Ca–F (2.35 Å) bonds per nm², for the two new faces together.", "The slab is bare and stoichiometric. A learned potential (PET-OMat) chose its cut and starting positions, from which r²SCAN relaxed it, with its middle held. A reconstruction may have been missed.", "The remaining notes are on the crystal's structure and ground state.", "The gap of a halide in r²SCAN is typically 25 to 35% too narrow, by our tests."], "caution": "Some of these results are doubtful; see the notes after them.", "structure": {"origin_choice": 2, "cell": {"a": 3.867, "c": 6.871}, "sites": [["Ca", "2c", 0.25, 0.25, 0.1932], ["Cl", "2c", 0.25, 0.25, 0.6465], ["F", "2a", 0.75, 0.25, 0]], "relaxed_in": "r²SCAN", "starting_structure": "a measured one from the Crystallography Open Database", "slab": {"atoms": 54, "thickness_A": 17.7, "surface_cell": {"a": 3.87, "b": 13.48, "gamma": 90.0}}}, "values": {"surface_energy_J_per_m2": 0.47, "ionisation_energy_eV": 7.41, "electron_affinity_eV": 1.13, "ionisation_energy_hse06_eV": 8.01, "electron_affinity_hse06_eV": 0.72, "gap_at_face_eV": 5.32, "filled_surface_states_above_valence_top_eV": 0.66, "empty_surface_states_below_conduction_bottom_eV": 0.31, "tensile_surface_stress_averaged_over_directions_N_per_m": 0.5, "outer_atoms_move_out_from_slab_middle_A": {"Cl": 0.15, "Ca": -0.35}}, "ground_state": {"method": "r²SCAN", "program": "dft", "energy_above_hull_meV_per_atom": 0, "magnetic_order": "none"}, "notes_on_the_results": {"notes": ["The lowest of the face's empty states lies only 1.44 eV under the vacuum level, and so may reach well outside the face.", "The gap is wider than any in our tests, so the band edges may be off by more than in those."]}, "run_times": {"this_property": ["The learned potential PET-OMat, first guess at the structure, which DFT may not use (6 atoms): 10 s on 4 vCPUs (AMD EPYC).", "The learned potential PET-OMat, screening and relaxations of candidate slabs, 3 runs (at most 128 atoms): from 35 s (1 face) to 2.2 min (12 faces) on 16 vCPUs, summing to 3.4 min.", "r²SCAN relaxation in a fixed cell (12 atoms, 25 k-points, cell with vacuum, 4 steps): 3 s on one H100 GPU.", "r²SCAN single point, 2 runs: 3 s (6 atoms, 144 k-points) and 8 s (12 atoms, 36 k-points, cell with vacuum) on 4 vCPUs.", "r²SCAN relaxation in a fixed cell (18 atoms, 25 k-points, cell with vacuum, 2 steps): 17 s on 4 vCPUs (Intel Xeon).", "r²SCAN relaxation in a fixed cell, 4 runs (cell with vacuum): from 27 s (54 atoms, 9 k-points, 5 steps) to 43 s (36 atoms, 9 k-points, 5 steps) on 16 vCPUs (Intel Xeon), summing to 2.3 min.", "r²SCAN single point, 6 runs: from 8 s (6 atoms, 156 k-points) to 74 s (36 atoms, 8 k-points, cell with vacuum) on 4 vCPUs (Intel Xeon), summing to 2.9 min.", "r²SCAN single point, 4 runs (cell with vacuum): from 14 s (54 atoms, 8 k-points) to 34 s (54 atoms, 12 k-points) on 16 vCPUs, summing to 89 s.", "r²SCAN single point with band energies, 3 runs (cell with vacuum): from 15 s (18 atoms, 36 k-points, bands at 23 k-points) to 92 s (54 atoms, 8 k-points, bands at 18 k-points) on 16 vCPUs (Intel Xeon), summing to 3.0 min.", "r²SCAN single point with band energies, 2 runs (6 atoms, bands at 1 k-point): 6 s (75 k-points) and 6 s (64 k-points) on 4 vCPUs (Intel Xeon).", "HSE06 single point with band energies (6 atoms, 75 k-points, bands at 1 k-point): 6 s on 16 vCPUs (AMD EPYC).", "HSE06 single point, 3 runs (cell with vacuum): from 14 s (12 atoms, 16 k-points) to 1.7 min (36 atoms, 9 k-points) on 16 vCPUs (Intel Xeon), summing to 2.9 min.", "Together these used 3.8 vCPU-hours and 3 s of an H100.", "These runs were for 3 cuts of its faces together."]}}